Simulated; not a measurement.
{"series": "Core levels of the products of the adsorption of Ru(chd)(CO)3 on the close-packed faces of bare metals", "what_changes": "the metal", "about": "These values are gathered from the members' own records, and the series may have further members that aren't given here. A pair of members is compared in the methods that have both. The methods disagree on it if two put it in opposite orders, each by more than any stated margin, and it's otherwise too close to tell if one is within that margin. Signs are counted likewise. A percentage is null where the mean size is within the margin. Agreement between methods doesn't show that they're right.", "quantities": [{"quantity": "Ru 3d5/2 binding energy from the Fermi level, in eV", "methods_and_checks": ["Plane-wave PAW DFT in VASP 6.6.1, as the difference of total energies with and without a core hole, corrected on a surface for the hole's periodic images. Each functional takes the same structure, which r²SCAN+rVV10 in our DFT code relaxed, mostly from a learned potential's proposal. Each element's binding energies are tied to one measured line, so the functionals' agreement on their size shows little, and it's their changes between members that test them. The runs have a frozen core, and on our test molecules r²SCAN's 2p shifts of Al, Si, P and S were on average 6 to 7% larger than all-electron PySCF's, by up to 0.6 eV, and some metals' were off by as large a share or more. A small shift whose initial- and final-state parts nearly cancel can be off by a larger one. A member with unlike atoms of an element gives the sort that its note names. Unless the quantity names an element, that atom can be of another element from one member to the next, as the one that binds comes first. Outside metals each face has its own zero, its vacuum level, so a change of binding energy between faces includes that of their potentials, and spectra wouldn't show it as it stands. Members can differ in their site and coverage, and their own records have the known errors."], "members": [{"member": "bare Cu(111)", "note": "3d5/2 of Ru in C8H8O2Ru, bonded to 6 C, and to 3 Cu of the surface; its sort is unchecked against measurements", "r²SCAN": 280.5, "RPBE": 280.46, "PBEsol": 280.39}, {"member": "bare Ru(0001)", "note": "3d5/2 of Ru in C8H8O2Ru, bonded to 6 C, and to 2 Ru of the surface; its sort is unchecked against measurements", "r²SCAN": 280.12, "RPBE": 280.11, "PBEsol": 280.06}, {"member": "bare W(110)", "note": "3d5/2 of Ru in C8H8O2Ru, bonded to 6 C, and to 2 W of the surface; its own record has a doubt; its sort is unchecked against measurements", "r²SCAN": 280.13, "RPBE": 280.11, "PBEsol": 280.06}], "agreement": {"margin": 0.1, "all methods": {"on_each_member's_sign": {"agree": 3, "disagree": 0}, "on_each_pair's_order": {"agree": 2, "disagree": 0, "too_close_to_tell": 1}}, "RPBE against r²SCAN": {"on_each_member's_sign": {"agree": 3, "disagree": 0}, "on_each_pair's_order": {"agree": 2, "disagree": 0, "too_close_to_tell": 1}, "mean_difference": -0.0233, "mean_absolute_difference_as_percent_of_the_mean_size": 0.0, "mean_absolute_difference_in_changes_between_members_as_percent_of_their_mean_size": 7.9}, "PBEsol against r²SCAN": {"on_each_member's_sign": {"agree": 3, "disagree": 0}, "on_each_pair's_order": {"agree": 2, "disagree": 0, "too_close_to_tell": 1}, "mean_difference": -0.08, "mean_absolute_difference_as_percent_of_the_mean_size": 0.0, "mean_absolute_difference_in_changes_between_members_as_percent_of_their_mean_size": 13.2}}}, {"quantity": "shift from free Ru(chd)(CO)3's Ru bonded to 7 C, in eV", "methods_and_checks": ["Plane-wave PAW DFT in VASP 6.6.1, as the difference of total energies with and without a core hole, corrected on a surface for the hole's periodic images. Each functional takes the same structure, which r²SCAN+rVV10 in our DFT code relaxed, mostly from a learned potential's proposal. Each element's binding energies are tied to one measured line, so the functionals' agreement on their size shows little, and it's their changes between members that test them. The runs have a frozen core, and on our test molecules r²SCAN's 2p shifts of Al, Si, P and S were on average 6 to 7% larger than all-electron PySCF's, by up to 0.6 eV, and some metals' were off by as large a share or more. A small shift whose initial- and final-state parts nearly cancel can be off by a larger one. A member with unlike atoms of an element gives the sort that its note names. Unless the quantity names an element, that atom can be of another element from one member to the next, as the one that binds comes first. Outside metals each face has its own zero, its vacuum level, so a change of binding energy between faces includes that of their potentials, and spectra wouldn't show it as it stands. Members can differ in their site and coverage, and their own records have the known errors."], "members": [{"member": "bare Cu(111)", "note": "3d5/2 of Ru in C8H8O2Ru, bonded to 6 C, and to 3 Cu of the surface; counted from free Ru(chd)(CO)3's Ru bonded to 7 C; its sort is unchecked against measurements", "r²SCAN": -2.06, "RPBE": -2.15, "PBEsol": -1.92}, {"member": "bare Ru(0001)", "note": "3d5/2 of Ru in C8H8O2Ru, bonded to 6 C, and to 2 Ru of the surface; counted from free Ru(chd)(CO)3's Ru bonded to 7 C; its sort is unchecked against measurements", "r²SCAN": -2.25, "RPBE": -2.25, "PBEsol": -2.0}, {"member": "bare W(110)", "note": "3d5/2 of Ru in C8H8O2Ru, bonded to 6 C, and to 2 W of the surface; counted from free Ru(chd)(CO)3's Ru bonded to 7 C; its own record has a doubt; its sort is unchecked against measurements", "r²SCAN": -2.37, "RPBE": -2.43, "PBEsol": -2.26}], "agreement": {"margin": 0.1, "all methods": {"on_each_member's_sign": {"agree": 3, "disagree": 0}, "on_each_pair's_order": {"agree": 2, "disagree": 0, "too_close_to_tell": 1}}, "RPBE against r²SCAN": {"on_each_member's_sign": {"agree": 3, "disagree": 0}, "on_each_pair's_order": {"agree": 2, "disagree": 0, "too_close_to_tell": 1}, "mean_difference": -0.05, "mean_absolute_difference_as_percent_of_the_mean_size": 2.2, "mean_absolute_difference_in_changes_between_members_as_percent_of_their_mean_size": 29.0}, "PBEsol against r²SCAN": {"on_each_member's_sign": {"agree": 3, "disagree": 0}, "on_each_pair's_order": {"agree": 2, "disagree": 0, "too_close_to_tell": 1}, "mean_difference": 0.167, "mean_absolute_difference_as_percent_of_the_mean_size": 7.5, "mean_absolute_difference_in_changes_between_members_as_percent_of_their_mean_size": 45.2}}}, {"quantity": "C 1s binding energy from the Fermi level, in eV", "methods_and_checks": ["Plane-wave PAW DFT in VASP 6.6.1, as the difference of total energies with and without a core hole, corrected on a surface for the hole's periodic images. Each functional takes the same structure, which r²SCAN+rVV10 in our DFT code relaxed, mostly from a learned potential's proposal. Each element's binding energies are tied to one measured line, so the functionals' agreement on their size shows little, and it's their changes between members that test them. The runs have a frozen core, and on our test molecules r²SCAN's 2p shifts of Al, Si, P and S were on average 6 to 7% larger than all-electron PySCF's, by up to 0.6 eV, and some metals' were off by as large a share or more. A small shift whose initial- and final-state parts nearly cancel can be off by a larger one. A member with unlike atoms of an element gives the sort that its note names. Unless the quantity names an element, that atom can be of another element from one member to the next, as the one that binds comes first. Outside metals each face has its own zero, its vacuum level, so a change of binding energy between faces includes that of their potentials, and spectra wouldn't show it as it stands. Members can differ in their site and coverage, and their own records have the known errors."], "members": [{"member": "bare Cu(111)", "note": "1s of C in CO, bonded to O, and to 3 Cu of the surface; its sort is unchecked against measurements", "r²SCAN": 285.63, "RPBE": 285.54, "PBEsol": 285.77}, {"member": "bare Ru(0001)", "note": "1s of C in CO, bonded to O, and to 3 Ru of the surface; its sort is unchecked against measurements", "r²SCAN": 285.03, "RPBE": 284.99, "PBEsol": 285.19}, {"member": "bare W(110)", "note": "1s of C in CO, bonded to O, and to 4 W of the surface; its own record has a doubt; its sort is unchecked against measurements", "r²SCAN": 284.75, "RPBE": 284.75, "PBEsol": 284.97}], "agreement": {"margin": 0.1, "all methods": {"on_each_member's_sign": {"agree": 3, "disagree": 0}, "on_each_pair's_order": {"agree": 3, "disagree": 0}}, "RPBE against r²SCAN": {"on_each_member's_sign": {"agree": 3, "disagree": 0}, "on_each_pair's_order": {"agree": 3, "disagree": 0}, "mean_difference": -0.0433, "mean_absolute_difference_as_percent_of_the_mean_size": 0.0, "mean_absolute_difference_in_changes_between_members_as_percent_of_their_mean_size": 10.2}, "PBEsol against r²SCAN": {"on_each_member's_sign": {"agree": 3, "disagree": 0}, "on_each_pair's_order": {"agree": 3, "disagree": 0}, "mean_difference": 0.173, "mean_absolute_difference_as_percent_of_the_mean_size": 0.1, "mean_absolute_difference_in_changes_between_members_as_percent_of_their_mean_size": 9.1}}}, {"quantity": "shift from free Ru(chd)(CO)3's C bonded to O and Ru, in eV", "methods_and_checks": ["Plane-wave PAW DFT in VASP 6.6.1, as the difference of total energies with and without a core hole, corrected on a surface for the hole's periodic images. Each functional takes the same structure, which r²SCAN+rVV10 in our DFT code relaxed, mostly from a learned potential's proposal. Each element's binding energies are tied to one measured line, so the functionals' agreement on their size shows little, and it's their changes between members that test them. The runs have a frozen core, and on our test molecules r²SCAN's 2p shifts of Al, Si, P and S were on average 6 to 7% larger than all-electron PySCF's, by up to 0.6 eV, and some metals' were off by as large a share or more. A small shift whose initial- and final-state parts nearly cancel can be off by a larger one. A member with unlike atoms of an element gives the sort that its note names. Unless the quantity names an element, that atom can be of another element from one member to the next, as the one that binds comes first. Outside metals each face has its own zero, its vacuum level, so a change of binding energy between faces includes that of their potentials, and spectra wouldn't show it as it stands. Members can differ in their site and coverage, and their own records have the known errors."], "members": [{"member": "bare Cu(111)", "note": "1s of C in CO, bonded to O, and to 3 Cu of the surface; counted from free Ru(chd)(CO)3's C bonded to O and Ru; its sort is unchecked against measurements", "r²SCAN": -2.57, "RPBE": -2.59, "PBEsol": -2.34}, {"member": "bare Ru(0001)", "note": "1s of C in CO, bonded to O, and to 3 Ru of the surface; counted from free Ru(chd)(CO)3's C bonded to O and Ru; its sort is unchecked against measurements", "r²SCAN": -2.98, "RPBE": -2.88, "PBEsol": -2.67}, {"member": "bare W(110)", "note": "1s of C in CO, bonded to O, and to 4 W of the surface; counted from free Ru(chd)(CO)3's C bonded to O and Ru; its own record has a doubt; its sort is unchecked against measurements", "r²SCAN": -3.38, "RPBE": -3.31, "PBEsol": -3.15}], "agreement": {"margin": 0.1, "all methods": {"on_each_member's_sign": {"agree": 3, "disagree": 0}, "on_each_pair's_order": {"agree": 3, "disagree": 0}}, "RPBE against r²SCAN": {"on_each_member's_sign": {"agree": 3, "disagree": 0}, "on_each_pair's_order": {"agree": 3, "disagree": 0}, "mean_difference": 0.05, "mean_absolute_difference_as_percent_of_the_mean_size": 2.1, "mean_absolute_difference_in_changes_between_members_as_percent_of_their_mean_size": 14.8}, "PBEsol against r²SCAN": {"on_each_member's_sign": {"agree": 3, "disagree": 0}, "on_each_pair's_order": {"agree": 3, "disagree": 0}, "mean_difference": 0.257, "mean_absolute_difference_as_percent_of_the_mean_size": 8.6, "mean_absolute_difference_in_changes_between_members_as_percent_of_their_mean_size": 9.9}}}, {"quantity": "O 1s binding energy from the Fermi level, in eV", "methods_and_checks": ["Plane-wave PAW DFT in VASP 6.6.1, as the difference of total energies with and without a core hole, corrected on a surface for the hole's periodic images. Each functional takes the same structure, which r²SCAN+rVV10 in our DFT code relaxed, mostly from a learned potential's proposal. Each element's binding energies are tied to one measured line, so the functionals' agreement on their size shows little, and it's their changes between members that test them. The runs have a frozen core, and on our test molecules r²SCAN's 2p shifts of Al, Si, P and S were on average 6 to 7% larger than all-electron PySCF's, by up to 0.6 eV, and some metals' were off by as large a share or more. A small shift whose initial- and final-state parts nearly cancel can be off by a larger one. A member with unlike atoms of an element gives the sort that its note names. Unless the quantity names an element, that atom can be of another element from one member to the next, as the one that binds comes first. Outside metals each face has its own zero, its vacuum level, so a change of binding energy between faces includes that of their potentials, and spectra wouldn't show it as it stands. Members can differ in their site and coverage, and their own records have the known errors."], "members": [{"member": "bare Cu(111)", "note": "1s of O in CO, bonded to C; its sort is unchecked against measurements", "r²SCAN": 531.39, "RPBE": 531.37, "PBEsol": 531.47}, {"member": "bare Ru(0001)", "note": "1s of O in C8H8O2Ru, bonded to C, and to Ru of the surface; its sort is unchecked against measurements", "r²SCAN": 530.7, "RPBE": 530.73, "PBEsol": 530.86}, {"member": "bare W(110)", "note": "1s of O in C8H8O2Ru, bonded to C, and to W of the surface; its own record has a doubt; its sort is unchecked against measurements", "r²SCAN": 530.69, "RPBE": 530.75, "PBEsol": 530.91}], "agreement": {"margin": 0.1, "all methods": {"on_each_member's_sign": {"agree": 3, "disagree": 0}, "on_each_pair's_order": {"agree": 2, "disagree": 0, "too_close_to_tell": 1}}, "RPBE against r²SCAN": {"on_each_member's_sign": {"agree": 3, "disagree": 0}, "on_each_pair's_order": {"agree": 2, "disagree": 0, "too_close_to_tell": 1}, "mean_difference": 0.0233, "mean_absolute_difference_as_percent_of_the_mean_size": 0.0, "mean_absolute_difference_in_changes_between_members_as_percent_of_their_mean_size": 11.4}, "PBEsol against r²SCAN": {"on_each_member's_sign": {"agree": 3, "disagree": 0}, "on_each_pair's_order": {"agree": 2, "disagree": 0, "too_close_to_tell": 1}, "mean_difference": 0.153, "mean_absolute_difference_as_percent_of_the_mean_size": 0.0, "mean_absolute_difference_in_changes_between_members_as_percent_of_their_mean_size": 20.0}}}, {"quantity": "shift from free Ru(chd)(CO)3's O bonded to C, in eV", "methods_and_checks": ["Plane-wave PAW DFT in VASP 6.6.1, as the difference of total energies with and without a core hole, corrected on a surface for the hole's periodic images. Each functional takes the same structure, which r²SCAN+rVV10 in our DFT code relaxed, mostly from a learned potential's proposal. Each element's binding energies are tied to one measured line, so the functionals' agreement on their size shows little, and it's their changes between members that test them. The runs have a frozen core, and on our test molecules r²SCAN's 2p shifts of Al, Si, P and S were on average 6 to 7% larger than all-electron PySCF's, by up to 0.6 eV, and some metals' were off by as large a share or more. A small shift whose initial- and final-state parts nearly cancel can be off by a larger one. A member with unlike atoms of an element gives the sort that its note names. Unless the quantity names an element, that atom can be of another element from one member to the next, as the one that binds comes first. Outside metals each face has its own zero, its vacuum level, so a change of binding energy between faces includes that of their potentials, and spectra wouldn't show it as it stands. Members can differ in their site and coverage, and their own records have the known errors."], "members": [{"member": "bare Cu(111)", "note": "1s of O in CO, bonded to C; counted from free Ru(chd)(CO)3's O bonded to C; its sort is unchecked against measurements", "r²SCAN": -2.94, "RPBE": -3.02, "PBEsol": -2.8}, {"member": "bare Ru(0001)", "note": "1s of O in C8H8O2Ru, bonded to C, and to Ru of the surface; counted from free Ru(chd)(CO)3's O bonded to C; its sort is unchecked against measurements", "r²SCAN": -3.43, "RPBE": -3.41, "PBEsol": -3.16}, {"member": "bare W(110)", "note": "1s of O in C8H8O2Ru, bonded to C, and to W of the surface; counted from free Ru(chd)(CO)3's O bonded to C; its own record has a doubt; its sort is unchecked against measurements", "r²SCAN": -3.57, "RPBE": -3.57, "PBEsol": -3.38}], "agreement": {"margin": 0.1, "all methods": {"on_each_member's_sign": {"agree": 3, "disagree": 0}, "on_each_pair's_order": {"agree": 3, "disagree": 0}}, "RPBE against r²SCAN": {"on_each_member's_sign": {"agree": 3, "disagree": 0}, "on_each_pair's_order": {"agree": 3, "disagree": 0}, "mean_difference": -0.02, "mean_absolute_difference_as_percent_of_the_mean_size": 1.0, "mean_absolute_difference_in_changes_between_members_as_percent_of_their_mean_size": 15.9}, "PBEsol against r²SCAN": {"on_each_member's_sign": {"agree": 3, "disagree": 0}, "on_each_pair's_order": {"agree": 3, "disagree": 0}, "mean_difference": 0.2, "mean_absolute_difference_as_percent_of_the_mean_size": 6.0, "mean_absolute_difference_in_changes_between_members_as_percent_of_their_mean_size": 20.6}}}, {"quantity": "shift from free Ru(chd)(CO)3's C bonded to H, 2 C and Ru, in eV", "methods_and_checks": ["Plane-wave PAW DFT in VASP 6.6.1, as the difference of total energies with and without a core hole, corrected on a surface for the hole's periodic images. Each functional takes the same structure, which r²SCAN+rVV10 in our DFT code relaxed, mostly from a learned potential's proposal. Each element's binding energies are tied to one measured line, so the functionals' agreement on their size shows little, and it's their changes between members that test them. The runs have a frozen core, and on our test molecules r²SCAN's 2p shifts of Al, Si, P and S were on average 6 to 7% larger than all-electron PySCF's, by up to 0.6 eV, and some metals' were off by as large a share or more. A small shift whose initial- and final-state parts nearly cancel can be off by a larger one. A member with unlike atoms of an element gives the sort that its note names. Unless the quantity names an element, that atom can be of another element from one member to the next, as the one that binds comes first. Outside metals each face has its own zero, its vacuum level, so a change of binding energy between faces includes that of their potentials, and spectra wouldn't show it as it stands. Members can differ in their site and coverage, and their own records have the known errors."], "members": [{"member": "bare Cu(111)", "note": "1s of C in C8H8O2Ru, bonded to H, 2 C and Ru; counted from free Ru(chd)(CO)3's C bonded to H, 2 C and Ru (the mean of 2 such atoms, at 290.13 eV in r²SCAN); its sort is unchecked against measurements. Of its like atoms that share a line, only the one with the hole gives the shift. They differ in the gas, so a step to another member can include a change of atom.", "r²SCAN": -1.37, "RPBE": -1.51, "PBEsol": -1.35}, {"member": "bare Ru(0001)", "note": "1s of C in C8H8O2Ru, bonded to H, 2 C and Ru; counted from free Ru(chd)(CO)3's C bonded to H, 2 C and Ru (the mean of 2 such atoms, at 290.13 eV in r²SCAN); its own record has a doubt; its sort is unchecked against measurements. Of its like atoms that share a line, only the one with the hole gives the shift. They differ in the gas, so a step to another member can include a change of atom.", "r²SCAN": -1.1, "RPBE": -1.17, "PBEsol": -1.0}, {"member": "bare W(110)", "note": "1s of C in C8H8O2Ru, bonded to H, 2 C and Ru; counted from free Ru(chd)(CO)3's C bonded to H, 2 C and Ru (the mean of 2 such atoms, at 290.13 eV in r²SCAN); its own record has a doubt; its sort is unchecked against measurements. Of its like atoms that share a line, only the one with the hole gives the shift. They differ in the gas, so a step to another member can include a change of atom.", "r²SCAN": -1.54, "RPBE": -1.66, "PBEsol": -1.54}], "agreement": {"margin": 0.1, "all methods": {"on_each_member's_sign": {"agree": 3, "disagree": 0}, "on_each_pair's_order": {"agree": 3, "disagree": 0}}, "RPBE against r²SCAN": {"on_each_member's_sign": {"agree": 3, "disagree": 0}, "on_each_pair's_order": {"agree": 3, "disagree": 0}, "mean_difference": -0.11, "mean_absolute_difference_as_percent_of_the_mean_size": 8.2, "mean_absolute_difference_in_changes_between_members_as_percent_of_their_mean_size": 15.9}, "PBEsol against r²SCAN": {"on_each_member's_sign": {"agree": 3, "disagree": 0}, "on_each_pair's_order": {"agree": 3, "disagree": 0}, "mean_difference": 0.04, "mean_absolute_difference_as_percent_of_the_mean_size": 3.0, "mean_absolute_difference_in_changes_between_members_as_percent_of_their_mean_size": 22.7}}}, {"quantity": "shift from free Ru(chd)(CO)3's C bonded to 2 H and 2 C, in eV", "methods_and_checks": ["Plane-wave PAW DFT in VASP 6.6.1, as the difference of total energies with and without a core hole, corrected on a surface for the hole's periodic images. Each functional takes the same structure, which r²SCAN+rVV10 in our DFT code relaxed, mostly from a learned potential's proposal. Each element's binding energies are tied to one measured line, so the functionals' agreement on their size shows little, and it's their changes between members that test them. The runs have a frozen core, and on our test molecules r²SCAN's 2p shifts of Al, Si, P and S were on average 6 to 7% larger than all-electron PySCF's, by up to 0.6 eV, and some metals' were off by as large a share or more. A small shift whose initial- and final-state parts nearly cancel can be off by a larger one. A member with unlike atoms of an element gives the sort that its note names. Unless the quantity names an element, that atom can be of another element from one member to the next, as the one that binds comes first. Outside metals each face has its own zero, its vacuum level, so a change of binding energy between faces includes that of their potentials, and spectra wouldn't show it as it stands. Members can differ in their site and coverage, and their own records have the known errors."], "members": [{"member": "bare Cu(111)", "note": "1s of C in C8H8O2Ru, bonded to 2 H and 2 C; counted from free Ru(chd)(CO)3's C bonded to 2 H and 2 C; its own record has a doubt; its sort is unchecked against measurements. With a hole in every cell the work function is under 2 eV, so the species probably draws too many electrons.", "r²SCAN": -0.87, "RPBE": -0.99, "PBEsol": -0.83}, {"member": "bare Ru(0001)", "note": "1s of C in C8H8O2Ru, bonded to 2 H and 2 C; counted from free Ru(chd)(CO)3's C bonded to 2 H and 2 C; its own record has a doubt; its sort is unchecked against measurements", "r²SCAN": -1.01, "RPBE": -1.06, "PBEsol": -0.93}, {"member": "bare W(110)", "note": "1s of C in C8H8O2Ru, bonded to 2 H and 2 C; counted from free Ru(chd)(CO)3's C bonded to 2 H and 2 C; its own record has a doubt; its sort is unchecked against measurements", "r²SCAN": -1.18, "RPBE": -1.27, "PBEsol": -1.18}], "agreement": {"margin": 0.1, "all methods": {"on_each_member's_sign": {"agree": 3, "disagree": 0}, "on_each_pair's_order": {"agree": 2, "disagree": 0, "too_close_to_tell": 1}}, "RPBE against r²SCAN": {"on_each_member's_sign": {"agree": 3, "disagree": 0}, "on_each_pair's_order": {"agree": 2, "disagree": 0, "too_close_to_tell": 1}, "mean_difference": -0.0867, "mean_absolute_difference_as_percent_of_the_mean_size": 8.5, "mean_absolute_difference_in_changes_between_members_as_percent_of_their_mean_size": 22.6}, "PBEsol against r²SCAN": {"on_each_member's_sign": {"agree": 3, "disagree": 0}, "on_each_pair's_order": {"agree": 2, "disagree": 0, "too_close_to_tell": 1}, "mean_difference": 0.04, "mean_absolute_difference_as_percent_of_the_mean_size": 3.9, "mean_absolute_difference_in_changes_between_members_as_percent_of_their_mean_size": 25.8}}}, {"quantity": "shift from the substrate's own line, of a surface atom that the species has changed, in eV", "methods_and_checks": ["Plane-wave PAW DFT in VASP 6.6.1, as the difference of total energies with and without a core hole, corrected on a surface for the hole's periodic images. Each functional takes the same structure, which r²SCAN+rVV10 in our DFT code relaxed, mostly from a learned potential's proposal. Each element's binding energies are tied to one measured line, so the functionals' agreement on their size shows little, and it's their changes between members that test them. The runs have a frozen core, and on our test molecules r²SCAN's 2p shifts of Al, Si, P and S were on average 6 to 7% larger than all-electron PySCF's, by up to 0.6 eV, and some metals' were off by as large a share or more. A small shift whose initial- and final-state parts nearly cancel can be off by a larger one. A member with unlike atoms of an element gives the sort that its note names. Unless the quantity names an element, that atom can be of another element from one member to the next, as the one that binds comes first. Outside metals each face has its own zero, its vacuum level, so a change of binding energy between faces includes that of their potentials, and spectra wouldn't show it as it stands. Members can differ in their site and coverage, and their own records have the known errors."], "members": [{"member": "bare Cu(111)", "note": "2p3/2 of surface Cu bonded to 9 Cu, and to C of the species; its sort is unchecked against measurements", "r²SCAN": 0.21, "RPBE": 0.2, "PBEsol": 0.21}, {"member": "bare Ru(0001)", "note": "3d5/2 of surface Ru bonded to 9 Ru, and to 2 C of the species; its sort is unchecked against measurements", "r²SCAN": -0.24, "RPBE": -0.22, "PBEsol": -0.22}, {"member": "bare W(110)", "note": "4f7/2 of surface W bonded to 10 W, and to C and Ru of the species; its own record has a doubt; its sort is unchecked against measurements", "r²SCAN": 0.0, "RPBE": -0.01, "PBEsol": -0.02}], "agreement": {"margin": 0.1, "all methods": {"on_each_member's_sign": {"agree": 2, "disagree": 0, "too_close_to_tell": 1}, "on_each_pair's_order": {"agree": 3, "disagree": 0}}, "RPBE against r²SCAN": {"on_each_member's_sign": {"agree": 2, "disagree": 0, "too_close_to_tell": 1}, "on_each_pair's_order": {"agree": 3, "disagree": 0}, "mean_difference": 0.0, "mean_absolute_difference_as_percent_of_the_mean_size": 8.9, "mean_absolute_difference_in_changes_between_members_as_percent_of_their_mean_size": 6.7}, "PBEsol against r²SCAN": {"on_each_member's_sign": {"agree": 2, "disagree": 0, "too_close_to_tell": 1}, "on_each_pair's_order": {"agree": 3, "disagree": 0}, "mean_difference": 0.0, "mean_absolute_difference_as_percent_of_the_mean_size": 8.9, "mean_absolute_difference_in_changes_between_members_as_percent_of_their_mean_size": 8.9}}}]}